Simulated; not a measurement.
{"formula": "AgInSnTe4", "space_group": "I-4", "property": "spin–orbit splittings at the band edges", "method": {"name": "r²SCAN with spin–orbit coupling", "program": "dft", "known_error": "In our tests on 11 semiconductors with no atom heavier than tellurium, r²SCAN's split-off energies were typically 5% under the measured ones (in Carrier and Wei, arXiv:cond-mat/0403409), while its gaps are usually too narrow, and its spin splittings have had only one test against measurement (Sakano et al., arXiv:1205.3005)."}, "notes": ["The bands, and so the gap, were made self-consistent with spin–orbit coupling, with no atom moved.", "The remaining notes are on the crystal's structure and ground state.", "r²SCAN+rVV10 puts Cu's and Ag's filled d levels too high, so such a compound's gap is typically 0.6 to 1.1 eV too narrow, and can close.", "With spin–orbit coupling a gap in r²SCAN+rVV10 is usually too narrow, so it needn't be nearer the real one than the gap without."], "values": {"r²SCAN_gap_without_the_coupling_eV": 0.96, "r²SCAN_gap_with_the_coupling_eV": 0.71, "valence_top_at": "Γ", "conduction_bottom_at": "Γ", "valence_split_off_energy_eV": 0.7, "valence_spin_splitting_meV": 0, "valence_spin_splitting_coefficient_α_eV_Å": 0.34, "conduction_spin_splitting_meV": 0, "conduction_spin_splitting_coefficient_α_eV_Å": 0.34}, "structure": {"cell": {"a": 6.244, "c": 12.245}, "sites": [["Ag", "2a", 0, 0, 0], ["In", "2c", 0, 0.5, 0.25], ["Sn", "2b", 0, 0, 0.5], ["Te", "8g", 0.2207, 0.2768, 0.6371]], "relaxed_in": "r²SCAN+rVV10", "starting_structure": "a guess, made by putting other elements into another crystal's structure, and relaxing or resizing it with learned potentials"}, "ground_state": {"method": "r²SCAN+rVV10", "program": "dft", "energy_above_hull_meV_per_atom": 5, "magnetic_order": "none"}, "notes_on_the_results": {"notes": ["Without the coupling, the valence edge at Γ has three levels within 164 meV. With it, the second pair of levels there lies 119 meV lower than the first, and the third 774 meV lower. That fits one threefold level which the crystal field has split, with a split-off energy of 701 meV, though the levels' orbitals weren't examined.", "Without the coupling, the conduction edge isn't a threefold level that lies clear of the other bands, so it gets no split-off energy.", "Spins at the valence edge: the band's two branches lie within 1 meV of each other. Near Γ they part by 2αk, with a linear coefficient α of 0.34 eV Å across [0 0 1] and next to nothing along it. The two branches carry next to no spin.", "Spins at the conduction edge: the band's two branches lie within 1 meV of each other. Near Γ they part by 2αk, with a linear coefficient α of 0.34 eV Å across [0 0 1] and next to nothing along it. The spins turn the opposite way to k as k goes round the point, in Dresselhaus's pattern. Their component along any one axis makes up at most 50% of their squared length, with each direction of k weighted by its splitting squared. Rashba's pattern makes up 0% of the spins' squared length, with the same weights."]}, "run_times": {"this_property": ["r²SCAN single point, 2 runs (7 atoms): 8 s (36 k-points) and 15 s (144 k-points) on 4 vCPUs (AMD EPYC).", "r²SCAN single point with band energies, 2 runs (7 atoms, 5×5×5 k-mesh): 14 s (bands at 16 k-points) and 30 s (bands at 80 k-points) on 4 vCPUs (AMD EPYC).", "r²SCAN+SOC single point with band energies (7 atoms, 75 k-points, with a search for the band edges over many further k-points): 37 s on 16 vCPUs (AMD EPYC).", "Together these used 14 vCPU-minutes."]}}